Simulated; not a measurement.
{"formula": "GaCr4N3", "space_group": "Cmcm", "property": "band gap", "method": {"name": "HSE06, without phonons or spin–orbit coupling", "program": "dft", "known_error": "In our tests HSE06 left no gap in two magnets that are measured to have one of about 1 eV or more."}, "notes": ["The calculation keeps the crystal's symmetry, so it could miss a gap that needs orbitals or charges to order, or atoms to pair.", "The remaining notes are on the crystal's structure and ground state.", "r²SCAN can give a metal moments that are too large, or that the real one lacks, and can choose the wrong order."], "structure": {"cell": {"a": 2.97, "b": 4.896, "c": 22.682}, "sites": [["Ga", "4c", 0, 0.3633, 0.25], ["Cr", "8f", 0, 0.0322, 0.158], ["Cr", "8f", 0, 0.3437, 0.0533], ["N", "4a", 0, 0, 0], ["N", "8f", 0, 0.3167, 0.6083]], "relaxed_in": "r²SCAN", "starting_structure": "a calculated one from the Open Quantum Materials Database"}, "values": {"band_gap_eV": 0.0}, "ground_state": {"method": "r²SCAN", "program": "dft", "energy_above_hull_meV_per_atom": 17, "band_gap_eV": 0.0, "magnetic_order": "antiferromagnetic"}, "notes_on_the_results": {"notes": ["The remaining notes are on the crystal's structure and ground state.", "The crystal's relaxation began in space group P6_3/mmc with 16 atoms in the primitive cell, and didn't keep that symmetry."]}, "run_times": {"this_property": ["HSE06 single point with band energies, 2 runs (32 atoms, 50 k-points, bands at 11 k-points, spin-polarised): 2.5 to 3.4 min each on 32 vCPUs (Intel Xeon).", "PBEsol+U single point, 6 runs (32 atoms, 15 k-points, spin-polarised): 24 to 33 s each on 4 vCPUs (Intel Xeon), summing to 2.9 min.", "PBEsol+U search for the lowest filling of the orbitals (32 atoms, 15 k-points, spin-polarised, light settings): 8.0 min on 4 vCPUs (Intel Xeon).", "Together these used 3.9 vCPU-hours."]}}